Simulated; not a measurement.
{"formula": "ZrSnCl6", "space_group": "R-3", "property": "spin–orbit splittings at the band edges", "method": {"name": "r²SCAN with spin–orbit coupling", "program": "dft", "known_error": "In our tests on 11 semiconductors with no atom heavier than tellurium, r²SCAN's split-off energies were typically 5% under the measured ones (in Carrier and Wei, arXiv:cond-mat/0403409), while its gaps are usually too narrow, and its spin splittings have had only one test against measurement (Sakano et al., arXiv:1205.3005)."}, "notes": ["The bands, and so the gap, were made self-consistent with spin–orbit coupling, with no atom moved.", "The crystal has an inversion, which with time reversal keeps every level twofold, so no band's spins are split.", "Coordinates of k are in the reciprocal axes of the conventional cell.", "The remaining notes are on the crystal's structure and ground state.", "The gap of a halide in r²SCAN+rVV10 is typically 25 to 35% too narrow, by our tests."], "caution": "The crystal's structure or ground state is in some doubt; see the notes after the results.", "structure": {"cell": {"a": 6.444, "c": 17.99}, "sites": [["Zr", "3a", 0, 0, 0], ["Sn", "3b", 0, 0, 0.5], ["Cl", "18f", 0.0275, 0.328, 0.9214]], "relaxed_in": "r²SCAN+rVV10", "starting_structure": "a calculated one from the Alexandria database"}, "values": {"r²SCAN_gap_without_the_coupling_eV": 2.44, "r²SCAN_gap_with_the_coupling_eV": 2.42, "valence_top_at": "near k = (0.22, 0.03, 0.24)", "conduction_bottom_at": "zone-boundary point k = (0.5, 0, 0.5)", "valence_spin_splitting_meV": 0, "valence_spin_splitting_coefficient_α_eV_Å": 0, "conduction_spin_splitting_meV": 0, "conduction_spin_splitting_coefficient_α_eV_Å": 0}, "ground_state": {"method": "r²SCAN+rVV10", "program": "dft", "energy_above_hull_meV_per_atom": 17, "magnetic_order": "none"}, "notes_on_the_results": {"notes": ["Without the coupling, neither edge is a threefold level that lies clear of the other bands, so no split-off energy is given.", "The remaining notes are on the crystal's structure and ground state.", "Another structure of this formula, one built by analogy with a form of HfSnCl₆, in space group P-31c, lies 7 meV per atom below the crystal."]}, "run_times": {"this_property": ["r²SCAN single point, 2 runs (8 atoms): 3 s (50 k-points) and 4 s (6×6×6 k-mesh) on 4 vCPUs (AMD EPYC).", "r²SCAN single point with band energies, 2 runs (8 atoms, 50 k-points): 5 s (bands at 69 k-points) and 5 s (bands at 58 k-points) on 4 vCPUs (AMD EPYC).", "r²SCAN+SOC single point with band energies (8 atoms, 50 k-points, with a search for the band edges over many further k-points): 7 s on 16 vCPUs (Intel Xeon).", "Together these used 3.0 vCPU-minutes."]}}